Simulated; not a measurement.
{"formula": "LaNb3O9", "space_group": "C2", "property": "spin–orbit splittings at the band edges", "method": {"name": "r²SCAN with spin–orbit coupling", "program": "dft", "known_error": "In our tests on 11 semiconductors with no atom heavier than tellurium, r²SCAN's split-off energies were typically 5% under the measured ones (in Carrier and Wei, arXiv:cond-mat/0403409), while its gaps are usually too narrow, and its spin splittings have had only one test against measurement (Sakano et al., arXiv:1205.3005)."}, "notes": ["The bands, and so the gap, were made self-consistent with spin–orbit coupling, with no atom moved.", "Coordinates of k are in the reciprocal axes of the conventional cell.", "The remaining notes are on the crystal's structure and ground state.", "The gap in r²SCAN is typically 20 to 30% too narrow, by our tests."], "caution": "The crystal's structure or ground state is in some doubt; see the notes after the results.", "structure": {"cell": {"a": 16.776, "b": 5.578, "c": 9.688, "beta": 125.5}, "sites": [["La", "4c", 0.1691, 0, 0.3373], ["Nb", "4c", 0.0755, 0.501, 0.4109], ["Nb", "4c", 0.0844, 1.0042, 0.9174], ["Nb", "4c", 0.2479, 1.0007, 0.762], ["O", "2a", 0, 0.9838, 0], ["O", "2b", 0, 0.4761, 0.5], ["O", "4c", 0.0092, 0.2203, 0.2527], ["O", "4c", 0.009, 0.7403, 0.249], ["O", "4c", 0.164, 0.7403, 0.0972], ["O", "4c", 0.1659, 0.2214, 0.0984], ["O", "4c", 0.1662, 0.978, 0.8364], ["O", "4c", 0.1734, 0.2219, 0.5761], ["O", "4c", 0.1736, 0.7238, 0.5767], ["O", "4c", 0.1751, 0.4663, 0.3512]], "relaxed_in": "r²SCAN", "starting_structure": "a calculated one from the Alexandria database"}, "values": {"r²SCAN_gap_without_the_coupling_eV": 2.6, "r²SCAN_gap_with_the_coupling_eV": 2.59, "valence_top_at": "zone-boundary point k = (1, 0, 0)", "conduction_bottom_at": "near k = (0.33, 0, −0.17)", "valence_spin_splitting_meV": 0, "valence_spin_splitting_coefficient_α_eV_Å": "under 0.05", "conduction_spin_splitting_meV": 23}, "measured": ["Measured on LaNb3O9 (perovskite): band gap 3.22 eV."], "ground_state": {"method": "r²SCAN", "program": "dft", "energy_above_hull_meV_per_atom": 25, "magnetic_order": "none"}, "notes_on_the_results": {"notes": ["Without the coupling, neither edge is a threefold level that lies clear of the other bands, so no split-off energy is given.", "Spins at the valence edge: the band's two branches lie within 1 meV of each other. Near the zone-boundary point k = (1, 0, 0) they have no splitting that is linear in k, or one with a coefficient under 0.05 eV Å.", "Spins at the conduction edge: the band's two branches lie 23 meV apart. The edge lies 0.132 Å⁻¹ from Γ, where time reversal makes them meet, and 17 meV lower than the band there. The mean of the two branches is lower at the edge too, and without the coupling the edge already lies 0.15 Å⁻¹ from Γ. So it has been moved by something besides the splitting, and no linear coefficient describes it. Close to Γ the band's branches part by 2αk, with α of 0.13 eV Å roughly along [2 0 −3] and next to nothing across it, which doesn't count as the edge's.", "The remaining notes are on the crystal's structure and ground state.", "The crystal lies 25 meV per atom above another structure of this formula, one from Alexandria in space group P2_1/m."]}, "run_times": {"this_property": ["r²SCAN+SOC single point with band energies (26 atoms, 36 k-points, with a search for the band edges over many further k-points): 2.5 min on 16 vCPUs (AMD EPYC)."]}}